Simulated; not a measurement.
{"formula": "RuOCl2", "space_group": "Immm", "property": "magnetic ground state among collinear orders", "method": {"name": "r²SCAN+rVV10", "program": "dft", "known_error": "On insulators without a U in our tests, it told rightly whether a magnet has a net moment or is an antiferromagnet in 124 of 135, missed measured ordered moments by 0.4 μB on average, and gave an order to 9 of 22 that really have none. Its competing phases and elements may have used one too. Put on one zero, their energies agreed within 0.13 meV per atom in nine of ten, but about one magnetic run in fifty ended in another state."}, "notes": ["The moments are spins alone, and a site's is that within a sphere whose radius is about 0.4 of its atom's shortest bond. That holds only a third to three quarters of a 4d or 5d ion's spin.", "Without a U, the gap in r²SCAN+rVV10 of a compound with moments on an open d shell can be several times too narrow."], "caution": "Some of these results are doubtful; see the notes after them.", "values": {"magnetic_order": "antiferromagnetic", "kind_of_order_is_decided_in_this_method": true, "net_moment_μB_per_formula_unit": 0.0, "site_moments_μB": {"Ru": [0.56, -0.56]}, "list_of_orders": [{"order": "spins opposed in all of the Ru–Ru pairs at 3.54 Å and all at 3.64 Å", "energy_meV_per_magnetic_atom": -44}, {"order": "the ground state's order (spins opposed in none of the Ru–Ru pairs at 3.54 Å and all at 3.64 Å)", "energy_meV_per_magnetic_atom": -39}, {"order": "spins opposed in half of the Ru–Ru pairs at 3.54 Å and all at 3.64 Å", "energy_meV_per_magnetic_atom": -39}, {"order": "no moments", "energy_meV_per_magnetic_atom": 0}]}, "structure": {"cell": {"a": 3.533, "b": 3.662, "c": 11.233}, "sites": [["Ru", "2a", 0, 0, 0], ["O", "2d", 0.5, 0, 0.5], ["Cl", "4j", 0.5, 0, 0.1432]], "relaxed_in": "r²SCAN+rVV10", "starting_structure": "a calculated one from the Materials Project"}, "ground_state": {"method": "r²SCAN+rVV10", "program": "dft", "energy_above_hull_meV_per_atom": 0}, "notes_on_the_results": {"notes": ["By their coarse meshes of k-points, the list's energies can be several meV off.", "Spins are parallel out to 3.53 Å, and opposed in all of the Ru–Ru pairs at 3.66 Å and in all at 5.09 Å. The spins form alternating (011) layers, 3.5 Å apart. The pairs that O bridges at over 140° are Ru–O–Ru at 3.66 Å (180°), all opposed.", "This is the lowest state found from nine collinear starts. The list's distances and energies, per Ru, are from rougher runs with fewer k-points, on the structure relaxed from parallel spins. With the two compared states relaxed and with the full k-points, this state lies 59 meV per Ru below the state without moments. The order that is lowest in the list ends 0.2 meV per Ru above this one. In the list, the state at 0 is a metal.", "The ground state leaves out spin–orbit coupling, which is strong on Ru, and can change or remove the moments, and with them the order and any gap."]}}